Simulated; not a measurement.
{"formula": "C10H10CoI", "space_group": "Cmcm", "property": "effective masses", "method": {"name": "r²SCAN+rVV10 without spin–orbit coupling or phonons, as the bare bands' conductivity masses, averaged over each edge's carriers at 300 K", "program": "The DFT code and BoltzTraP2 26.3.1"}, "notes": ["A carrier's mass is the harmonic mean over directions.", "The distance to the next band is the least at one k-point, among the states within 0.1 eV of the edge.", "Spin–orbit coupling on its heavy atoms can change the masses markedly.", "The remaining notes are on the crystal's structure and ground state.", "With spin–orbit coupling a gap in r²SCAN+rVV10 is usually too narrow, so it needn't be nearer the real one than the gap without."], "caution": "Some of these results are doubtful; see the notes after them.", "structure": {"cell": {"a": 11.274, "b": 9.382, "c": 8.923}, "sites": [["Co", "4c", 0, 0.2074, 0.25], ["C", "8g", 0.144, 0.0791, 0.25], ["C", "16h", 0.1418, 0.3133, 0.1701], ["C", "16h", 0.1433, 0.1688, 0.1208], ["H", "8g", 0.1365, 0.9639, 0.25], ["H", "16h", 0.1327, 0.4063, 0.0997], ["H", "16h", 0.136, 0.1363, 0.005], ["I", "4c", 0, 0.6889, 0.25]], "relaxed_in": "r²SCAN+rVV10", "starting_structure": "a measured one from the Crystallography Open Database"}, "values": {"electron_mass_mₑ": 1.5, "electron_masses_by_direction_mₑ": {"along a": 0.75, "along b": 2.6, "along c": 4.4}, "electron_density_of_states_mass_mₑ": 2.6, "effective_density_of_conduction_states_at_300_K_per_cm3": 1e+20, "conduction_bottom_at": "Γ", "distance_to_the_next_conduction_band_eV": 0.0, "hole_mass_mₑ": 6.4, "hole_masses_by_direction_mₑ": {"along c": 4.6, "along b": 7.0, "along a": 9.4}, "hole_density_of_states_mass_mₑ": 8.4, "effective_density_of_valence_states_at_300_K_per_cm3": 6.1e+20, "valence_top_at": "Γ", "distance_to_the_next_valence_band_eV": 0.0}, "ground_state": {"method": "r²SCAN+rVV10", "program": "dft", "energy_above_hull_meV_per_atom": 163, "magnetic_order": "none"}, "notes_on_the_results": {"notes": ["The remaining notes are on the crystal's structure and ground state.", "In our tests on crystals of molecules, so narrow a gap in r²SCAN+rVV10 was typically 40 to 50% narrower than HSE06's."], "on_the_method": {"known_error": "We have no test on crystals of molecules or on bands as narrow as its holes', whose masses depend strongly on the functional, and whose real carriers often hop as small polarons."}}, "run_times": {"this_property": ["r²SCAN+rVV10 single point with band energies, 5 runs (44 atoms, 3×3×3 k-mesh): from 8 s (bands at 32 k-points) to 41 s (bands at 320 k-points) on 16 vCPUs, summing to 1.9 min.", "BoltzTraP2, band interpolation and Boltzmann transport (44 atoms, 10 bands, 427 irreducible k-points): 7 s on 4 vCPUs (AMD EPYC).", "Together these used 31 vCPU-minutes."]}}